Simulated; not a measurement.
{"reaction": "InH3(AsH3) → InH3 + AsH3", "what": "Loss of AsH3 from (arsine)trihydridoindium as a neutral molecule, in the gas", "ligands": {"AsH3": "arsine"}, "about": "Each species is calculated as one uncharged molecule in vacuum, in its lowest form found, whatever its form in a real solid, liquid or vapour. Molecules are chosen to fill series, and some have never been made.", "series": ["Loss of AsH3 from MH3(AsH3) as a neutral molecule, in the gas", "Loss of L from InH3L as a neutral molecule, in the gas", "Loss of AsH3 from In(AsH3)Z3 as a neutral molecule, in the gas"], "method": {"program": "The DFT code, in Gaussian basis sets, with all electrons and scalar relativity (X2C).", "structures": "Shapes, conformers and spins were searched with the learned potential OrbMol-v2. The lowest few of each spin were then relaxed in PBE0-D3(BJ), which also gave the harmonic vibrations. That used x2c-TZVPPall on C and H, and the energies' basis on other atoms.", "energies": "Single points on those structures, each with a search for lower electronic states, in x2c-TZVPPall (quadruple zeta from K on) with added diffuse functions, and with no counterpoise correction. Open shells are unrestricted, and so is a singlet where that lowers it. Each species has the spin that is lowest in ωB97M-V, which is the main method. ωB97M(2) is a double hybrid.", "CCSD(T)": "On restricted Hartree–Fock orbitals, in x2c-TZVPPall, plus MP2's change on going to x2c-QZVPPall with added diffuse functions. Hf to Hg instead have cc-pwCVTZ-PP and cc-pwCVQZ-PP, with core potentials. The valence is correlated, with any shells just under it, and the rest is frozen. It isn't extrapolated to a complete basis.", "thermal_terms": "An ideal gas at 1 bar, of rigid rotors with PBE0-D3(BJ)'s unscaled harmonic vibrations. The entropy of modes under about 100 cm⁻¹ is damped by Grimme's formula. Only one conformer counts, so entropies and free energies of floppy molecules are rough. All the methods share these terms, and the spin–orbit shift.", "charges_and_bond_orders": "Intrinsic charges and spin populations come from the DFT code's own form of intrinsic atomic orbitals, and bond orders are Wiberg–Mayer indices in similar orbitals.", "spin_orbit_coupling": "Its shift is that of self-consistent two-component PBE0, in a triple-zeta basis with spin–orbit core potentials on heavy atoms. A light degenerate radical has its first-order lowering instead, and a free F, Cl or Br atom has its hydride's shift plus that lowering (an atom's from the DFT code's built-in PBE atom)."}, "check_against_measurements": "On 25 measured binding enthalpies of neutral ligands (mostly CO on transition metals, and amines and ethers on group 13), ωB97M-V is off by a mean of 13 kJ/mol (12%), and misses the marks that were set beforehand. Its changes between like molecules are 52% off, and 23 of the 27 clear ones have the right sign. The other methods' mean errors are PBE0-D3(BJ) 14% (a miss), r²SCAN-D4 17% (a miss), ωB97M(2) 27% (a miss), CCSD(T) 9.9% on 18. CCSD(T)'s leaves out 2 cases with a free Cu atom or opposed spins, withheld by a rule made after this check showed that such values can be far off.", "check_of_the_search": "Of 139 random reactions that were searched again, with 2.5 times the effort and other random starts, 0 of 263 species and 2 of 32 saddles came out over 4 kJ/mol lower. The largest fall in a barrier was 41 kJ/mol (13%). The reaction enthalpies moved by a mean of 0.1 kJ/mol (0.04%). That leaves out 1 whose repeat hadn't ended.", "products_less_reactants": {"enthalpy_at_298_K_kJ_per_mol": {"ωB97M-V": 30.4, "PBE0-D3(BJ)": 35.4, "r²SCAN-D4": 34.6, "ωB97M(2)": 33.8, "CCSD(T)": 31.4}, "agreement": "The 5 values agree on its sign. They span 5 kJ/mol, or 16% of ωB97M-V's.", "its_parts_kJ_per_mol": {"ωB97M-V electronic energy": 37.2, "spin–orbit shift": -0.1, "PBE0-D3(BJ) zero-point energy": -7.6, "heating to 298 K": 0.9}, "PBE0-D3(BJ)_entropy_at_298_K_J_per_mol_K": 113, "ωB97M-V_Gibbs_energy_at_1_bar_kJ_per_mol": {"298 K": -3, "500 K": -27, "700 K": -49}, "D3(BJ)_dispersion's_part_of_PBE0's_value_kJ_per_mol": 6.2}, "the_broken_bond_in_PBE0-D3(BJ)": {"ligand": "AsH3", "distances_Å": {"In–As": 2.897}, "bond_order": 0.46, "relaxed_force_constant_N_per_m": 31, "ligand's_intrinsic_charge_e": 0.25, "ligand's_Bader_charge_e": 0.11, "electronic_energy_to_part_the_unrelaxed_fragments_kJ_per_mol": 49, "their_relaxation_afterwards_kJ_per_mol": {"the rest": -4, "the ligand": -3}}, "ceilings_on_the_rate": {"method": "A rough ceiling, as no path was searched: the equilibrium constant, times the rate at which the two products would rejoin if every collision of hard spheres 5 Å across did so, and at most kT/h. A barrier to rejoining, a change of spin or the need to line up makes the real rate lower, perhaps by powers of ten. It's the forward rate alone, in the high-pressure limit, so a small molecule at a reactor's pressure can be far slower, and a surface far faster. The rates aren't checked against measurements, and an error of 10 kJ/mol changes one 8-fold at 300 °C. The methods share their entropies, whose error can be tenfold too, and isn't in the spread.", "200 °C": {"log10_of_the_rate_per_s": {"ωB97M-V": 12.4, "PBE0-D3(BJ)": 11.8, "r²SCAN-D4": 11.9, "ωB97M(2)": 12.0, "CCSD(T)": 12.3}, "spread_across_methods_in_powers_of_ten": 0.6, "in_ωB97M-V": {"set_by": "the products' parting", "ΔH_kJ_per_mol": 28, "log10_of_the_prefactor_of_exp(−ΔH/RT)_per_s": 15.5}}, "300 °C": {"log10_of_the_rate_per_s": {"ωB97M-V": 12.9, "PBE0-D3(BJ)": 12.5, "r²SCAN-D4": 12.5, "ωB97M(2)": 12.6, "CCSD(T)": 12.8}, "spread_across_methods_in_powers_of_ten": 0.5, "in_ωB97M-V": {"set_by": "the products' parting", "ΔH_kJ_per_mol": 26, "log10_of_the_prefactor_of_exp(−ΔH/RT)_per_s": 15.3}}, "400 °C": {"log10_of_the_rate_per_s": {"ωB97M-V": 13.1, "PBE0-D3(BJ)": 12.9, "r²SCAN-D4": 12.9, "ωB97M(2)": 13.0, "CCSD(T)": 13.1}, "spread_across_methods_in_powers_of_ten": 0.3, "at the cap that kT/h sets": ["ωB97M-V", "CCSD(T)"]}}, "species": [{"species": "InH3(AsH3)", "name": "(arsine)trihydridoindium", "formula": "H6AsIn", "spin": "singlet", "starts_relaxed": {"by the learned potential": 32, "by DFT, until clearly higher": 6}, "in_PBE0-D3(BJ)": {"bonds_to_the_centre": [{"ligand": "H", "count": 3, "distances_Å": {"In–H": 1.731}, "bond_order": 0.94, "relaxed_force_constant_N_per_m": 181, "ligand's_intrinsic_charge_e": -0.19}, {"ligand": "AsH3", "count": 1, "distances_Å": {"In–As": 2.897}, "bond_order": 0.46, "relaxed_force_constant_N_per_m": 31, "ligand's_intrinsic_charge_e": 0.25}], "angles_degrees": {"As–In–H": [94], "H–In–H": [119]}, "centre's_charge_e": {"intrinsic": 0.32, "Bader": 1.04}, "dipole_moment_D": 3.15, "highest_filled_level_eV": -7.67, "orbital_gap_eV": 6.66, "zero_point_energy_kJ_per_mol": 108.4, "entropy_at_298_K_J_per_mol_K": 339, "strongest_harmonic_infrared_bands_[cm⁻¹,km/mol]": [[597, 672], [905, 76], [1782, 603], [2251, 89], [2272, 85]], "atoms_Å": "In 0.000 0.000 0.000; H 0.323 -1.700 0.026; H 1.191 1.102 0.602; H -1.303 0.604 -0.967; As -1.536 -0.025 2.455; H -2.791 -0.850 2.578; H -2.127 1.245 3.010; H -0.917 -0.486 3.749"}}, {"species": "InH3", "name": "indium trihydride", "formula": "H3In", "spin": "singlet", "starts_relaxed": {"by the learned potential": 16, "by DFT, until clearly higher": 3}, "in_PBE0-D3(BJ)": {"bonds_to_the_centre": [{"ligand": "H", "count": 3, "distances_Å": {"In–H": 1.725}, "bond_order": 0.94, "relaxed_force_constant_N_per_m": 189, "ligand's_intrinsic_charge_e": -0.18}], "angles_degrees": {"H–In–H": [120]}, "centre's_charge_e": {"intrinsic": 0.55, "Bader": 1.1}, "dipole_moment_D": 0.0, "highest_filled_level_eV": -8.17, "orbital_gap_eV": 6.27, "zero_point_energy_kJ_per_mol": 43.5, "entropy_at_298_K_J_per_mol_K": 229, "strongest_harmonic_infrared_bands_[cm⁻¹,km/mol]": [[603, 333], [622, 185], [1812, 604]], "atoms_Å": "In 0.000 0.000 0.000; H -1.164 -0.651 -1.095; H 1.631 -0.562 -0.040; H -0.467 1.212 1.135"}}, {"species": "AsH3", "name": "arsine", "formula": "H3As", "smiles": "[AsH3]", "spin": "singlet"}], "run_times": ["search over shapes, conformers and spins, with the learned potential OrbMol-v2, 3 runs (4 to 8 atoms): 14 to 40 s each on 4 vCPUs (AMD EPYC).", "PBE0-D3(BJ) relaxations and vibrations, in the DFT code, 3 runs (4 to 8 atoms): 25 to 329 s each on 4 vCPUs (AMD EPYC).", "single points in four functionals, with PBE0's charges and bond orders, in the DFT code, 3 runs (4 to 8 atoms): 11 to 77 s each on 4 vCPUs (AMD EPYC).", "PBE0 single points without and with spin–orbit coupling, in the DFT code, 3 runs (4 to 8 atoms): 3 to 8 s each on 4 vCPUs (AMD EPYC).", "CCSD(T) in a triple-zeta basis, and MP2 in a quadruple-zeta one, in the DFT code (8 atoms): 28 s on 8 vCPUs (AMD EPYC).", "CCSD(T) in a triple-zeta basis, and MP2 in a quadruple-zeta one, in the DFT code, 2 runs (4 atoms): 5 to 9 s each on 4 vCPUs (AMD EPYC).", "PBE0-D3(BJ) single points of the two unrelaxed fragments, in the DFT code (4 atoms): 7 s on 4 vCPUs (AMD EPYC)."]}